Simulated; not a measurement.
{"formula": "YPtAs", "space_group": "P6_3/mmc", "property": "surface energy and work function", "of": {"face": "(1 0 -1 0)", "termination": "0.5 Y (out of 2 Y), with Pt (out of PtAs) at 1.23 Å, As (out of PtAs) at 2.46 Å, 1.5 Y (out of 2 Y) at 3.70 Å and PtAs at 4.93 Å beneath it as cut"}, "method": {"name": "r²SCAN on a slab", "program": "dft", "known_error": "In our r²SCAN tests, work functions were 0.2 eV too low on average and up to 0.7 (37 faces of 16 crystals), and five elements' mean surface energies within 21% of measurement; compounds' are untested."}, "notes": ["The surface stress is rough: in our test on one face of a metal, it went from 0.8 to 1.9 N/m with the mesh and the thickness.", "The cut isn't flat, but goes round some atoms.", "The cut breaks 18.3 Y–As (3.05 to 3.20 Å), 18.3 Y–Pt (3.04 to 3.22 Å) and 6.1 Pt–As (2.48 Å) bonds per nm², for the two new faces together.", "The slab is bare and stoichiometric. A learned potential (PET-OMat) chose its cut and starting positions, from which r²SCAN relaxed it. A reconstruction may have been missed, and no other thickness was tried.", "The values leave out spin–orbit coupling."], "structure": {"cell": {"a": 4.268, "c": 15.354}, "sites": [["Y", "2a", 0, 0, 0], ["Y", "2b", 0, 0, 0.25], ["Pt", "4f", "1/3", "2/3", 0.1346], ["As", "4f", "1/3", "2/3", 0.6172]], "relaxed_in": "r²SCAN", "starting_structure": "a calculated one from the Materials Project", "slab": {"atoms": 36, "thickness_A": 11.1, "surface_cell": {"a": 4.27, "b": 15.35, "gamma": 90.0}}}, "values": {"surface_energy_J_per_m2": 1.46, "work_function_eV": 2.87, "tensile_surface_stress_averaged_over_directions_N_per_m": -0.7, "outer_atoms_move_out_from_slab_middle_A": {"Y": -0.61}}, "ground_state": {"method": "r²SCAN", "program": "dft", "energy_above_hull_meV_per_atom": 0, "magnetic_order": "none"}, "run_times": {"this_property": ["The learned potential PET-OMat, first guess at the structure, which DFT may not use (12 atoms): 14 s on 4 vCPUs (Intel Xeon).", "The learned potential PET-OMat, screening and relaxations of candidate slabs, 3 runs (at most 112 atoms): from 31 s (1 face) to 5.8 min (14 faces) on 16 vCPUs, summing to 7.4 min.", "r²SCAN relaxation in a fixed cell, 4 runs (cell with vacuum): from 39 s (24 atoms, 45 k-points, 6 steps) to 76 s (48 atoms, 18 k-points, 5 steps) on 16 vCPUs (AMD EPYC), summing to 3.8 min.", "r²SCAN single point, 7 runs: from 37 s (12 atoms, 936 k-points) to 90 s (12 atoms, 975 k-points) on 16 vCPUs (AMD EPYC), summing to 6.4 min.", "Together these used 4.7 vCPU-hours.", "These runs were for 4 cuts of its faces together."]}}